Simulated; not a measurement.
{"material": "amorphous La₀.₇Si₀.₃O₁N₀.₄₃ on GaN", "family": "amorphous insulators on GaN and silicon carbide", "design": {"channel": "GaN", "host": "La", "guest": "Si", "share": 0.3, "nitrogen": 0.3}, "what": "one periodic stack of amorphous La₀.₇Si₀.₃O₁N₀.₄₃ and GaN(0001), with two interfaces", "formula": "Ga120La31H18N141O50Si13", "method": "Quenched from the melt with the learned potential PET-MAD, and partly relaxed in r²SCAN with the channel's inner planes held. The barriers use this stack's line-up, HSE06 edges for the channel, and dielectric-dependent PBE0 edges for the vibrating glass. The channel is two mirrored halves, whose backs are capped with hydrogen and face each other across a gap.", "check_against_measurements": {"summary": "Barriers for holes were compared with 18 photoemission values from three groups, mostly of simple oxides on GaN. A change of insulator within one group's values was 0.63 eV off, against 1.03 eV for predicting no change, but among the metal oxides alone it was hardly better than predicting no change. Barriers for electrons failed the same check (1.6 eV off, no better than no change), and oxynitrides, the interface's own dipole and the other properties are unchecked.", "properties": {"barrier for holes": {"bar": "missed, with an error in a change of 0.63 eV, where 0.5 was allowed and predicting no change gives 1.03", "least_change_taken_as_resolved": "0.65 eV"}}, "failed": {"barrier for electrons": "an error in a change of 1.63 eV, against a bar of 0.50 and 1.60 for predicting no change"}}, "known_limit": "Against 12 measured cases on GaN and SiC, ten of this method's conduction edges were within about 0.8 eV, as often high as low. MgO's was about 3 eV too low, and that of an oxide of Al and Ti 1.5 eV too high. So a change in the barrier for electrons between insulators was no better than predicting none.", "caveats": ["By our own rule, a cell is partly crystallised if its cations' strongest Bragg peak is over half a perfect crystal's. Glassy ones have 0.15 to 0.4 of it, and some lie between.", "The hybrid's gaps of these glasses can miss those of real films by about 2 eV either way. Silica's is 9.9 eV against a measured 8.9 (Afanas'ev and Stesmans, 2000), and MgO's barriers on GaN are 2.3 eV for holes and 0.1 for electrons, against a measured 1.2 and 2.8 (Supardan and colleagues, 2019)."], "against_photoemission": "This very pair wasn't compared. In the check's La₂O₃ on GaN, the barrier for holes is 0.97 eV below one group's measured value. Nitrogen moves the valence edge, and this design may miss by another amount.", "quench_ps": 13.8, "partly_crystallised": false, "strongest_bragg_peak_of_the_cations": 0.208, "barriers_ev": {"electrons": 2.178, "holes": -1.244}, "r2scan_gap_at_one_k_point_ev": 0.551, "largest_force_left_ev_angstrom": 0.497, "structure_from_learned_potential": {"lattice_angstrom": [[9.567, 5.524, 0.0], [-9.567, 5.524, 0.0], [0.0, 0.0, 48.397]], "sites_fractional": [["Ga", 0.9962, 0.4949, 0.5802], ["Ga", 0.1639, 0.8242, 0.5827], ["Ga", 0.0005, 0.9995, 0.5772], ["Ga", 0.1665, 0.3327, 0.5776], ["Ga", 0.3283, 0.662, 0.5772], ["Ga", 0.333, 0.1683, 0.5809], ["Ga", 0.5024, 0.4972, 0.5827], ["Ga", 0.6646, 0.8345, 0.5837], ["Ga", 0.4964, 0.9953, 0.5702], ["Ga", 0.6605, 0.3234, 0.5825], ["Ga", 0.8291, 0.6617, 0.5728], ["Ga", 0.8376, 0.1638, 0.5791], ["N", 0.1623, 0.6642, 0.5654], ["N", 0.3272, 0.9964, 0.5683], ["N", 0.1684, 0.1653, 0.5651], ["N", 0.3375, 0.4984, 0.5668], ["N", 0.4977, 0.8283, 0.5655], ["N", 0.4998, 0.3308, 0.5675], ["N", 0.6642, 0.6675, 0.5673], ["N", 0.831, 0.9941, 0.5662], ["N", 0.6671, 0.1629, 0.5661], ["N", 0.8257, 0.4915, 0.5672], ["N", 0.0008, 0.8289, 0.5674], ["N", 0.9993, 0.3317, 0.5654], ["Ga", 0.1657, 0.6664, 0.5258], ["Ga", 0.3296, 0.9998, 0.5256], ["Ga", 0.1674, 0.1672, 0.5254], ["Ga", 0.3344, 0.4992, 0.5261], ["Ga", 0.5004, 0.8304, 0.5249], ["Ga", 0.5002, 0.3336, 0.5269], ["Ga", 0.664, 0.6668, 0.5261], ["Ga", 0.8322, 0.9989, 0.5261], ["Ga", 0.6695, 0.1691, 0.5252], ["Ga", 0.8326, 0.497, 0.5258], ["Ga", 0.0017, 0.8339, 0.5255], ["Ga", 0.0003, 0.3334, 0.5256], ["N", 0.0, 0.5, 0.5129], ["N", 0.1667, 0.8333, 0.5129], ["N", 0.0, 0.0, 0.5129], ["N", 0.1667, 0.3333, 0.5129], ["N", 0.3333, 0.6667, 0.5129], ["N", 0.3333, 0.1667, 0.5129], ["N", 0.5, 0.5, 0.5129], ["N", 0.6667, 0.8333, 0.5129], ["N", 0.5, 0.0, 0.5129], ["N", 0.6667, 0.3333, 0.5129], ["N", 0.8333, 0.6667, 0.5129], ["N", 0.8333, 0.1667, 0.5129], ["Ga", 0.0, 0.5, 0.4724], ["Ga", 0.1667, 0.8333, 0.4724], ["Ga", 0.0, 0.0, 0.4724], ["Ga", 0.1667, 0.3333, 0.4724], ["Ga", 0.3333, 0.6667, 0.4724], ["Ga", 0.3333, 0.1667, 0.4724], ["Ga", 0.5, 0.5, 0.4724], ["Ga", 0.6667, 0.8333, 0.4724], ["Ga", 0.5, 0.0, 0.4724], ["Ga", 0.6667, 0.3333, 0.4724], ["Ga", 0.8333, 0.6667, 0.4724], ["Ga", 0.8333, 0.1667, 0.4724], ["N", 0.1667, 0.6667, 0.4592], ["N", 0.3333, 1.0, 0.4592], ["N", 0.1667, 0.1667, 0.4592], ["N", 0.3333, 0.5, 0.4592], ["N", 0.5, 0.8333, 0.4592], ["N", 0.5, 0.3333, 0.4592], ["N", 0.6667, 0.6667, 0.4592], ["N", 0.8333, 1.0, 0.4592], ["N", 0.6667, 0.1667, 0.4592], ["N", 0.8333, 0.5, 0.4592], ["N", 0.0, 0.8333, 0.4592], ["N", 1.0, 0.3333, 0.4592], ["Ga", 0.1667, 0.6667, 0.4187], ["Ga", 0.3333, 1.0, 0.4187], ["Ga", 0.1667, 0.1667, 0.4187], ["Ga", 0.3333, 0.5, 0.4187], ["Ga", 0.5, 0.8333, 0.4187], ["Ga", 0.5, 0.3333, 0.4187], ["Ga", 0.6667, 0.6667, 0.4187], ["Ga", 0.8333, 1.0, 0.4187], ["Ga", 0.6667, 0.1667, 0.4187], ["Ga", 0.8333, 0.5, 0.4187], ["Ga", 0.0, 0.8333, 0.4187], ["Ga", 1.0, 0.3333, 0.4187], ["N", 0.0, 0.5, 0.4055], ["N", 0.1667, 0.8333, 0.4055], ["N", 0.0, 0.0, 0.4055], ["N", 0.1667, 0.3333, 0.4055], ["N", 0.3333, 0.6667, 0.4055], ["N", 0.3333, 0.1667, 0.4055], ["N", 0.5, 0.5, 0.4055], ["N", 0.6667, 0.8333, 0.4055], ["N", 0.5, 0.0, 0.4055], ["N", 0.6667, 0.3333, 0.4055], ["N", 0.8333, 0.6667, 0.4055], ["N", 0.8333, 0.1667, 0.4055], ["Ga", 0.0, 0.5, 0.3651], ["Ga", 0.1667, 0.8333, 0.3651], ["Ga", 0.0, 0.0, 0.3651], ["Ga", 0.1667, 0.3333, 0.3651], ["Ga", 0.3333, 0.6667, 0.3651], ["Ga", 0.3333, 0.1667, 0.3651], ["Ga", 0.5, 0.5, 0.3651], ["Ga", 0.6667, 0.8333, 0.3651], ["Ga", 0.5, 0.0, 0.3651], ["Ga", 0.6667, 0.3333, 0.3651], ["Ga", 0.8333, 0.6667, 0.3651], ["Ga", 0.8333, 0.1667, 0.3651], ["N", 0.1667, 0.6667, 0.3519], ["N", 0.3333, 1.0, 0.3519], ["N", 0.1667, 0.1667, 0.3519], ["N", 0.3333, 0.5, 0.3519], ["N", 0.5, 0.8333, 0.3519], ["N", 0.5, 0.3333, 0.3519], ["N", 0.6667, 0.6667, 0.3519], ["N", 0.8333, 1.0, 0.3519], ["N", 0.6667, 0.1667, 0.3519], ["N", 0.8333, 0.5, 0.3519], ["N", 0.0, 0.8333, 0.3519], ["N", 1.0, 0.3333, 0.3519], ["H", 0.3333, 1.0, 0.3308], ["H", 0.1667, 0.1667, 0.3308], ["H", 0.3333, 0.5, 0.3308], ["H", 0.5, 0.8333, 0.3308], ["H", 0.6667, 0.6667, 0.3308], ["H", 0.6667, 0.1667, 0.3308], ["H", 0.8333, 0.5, 0.3308], ["H", 0.0, 0.8333, 0.3308], ["H", 1.0, 0.3333, 0.3308], ["Ga", 0.0094, 0.5008, 0.9979], ["Ga", 0.1709, 0.838, 0.0115], ["Ga", 0.0015, 0.0048, 0.9964], ["Ga", 0.1714, 0.3367, 0.0008], ["Ga", 0.3401, 0.6707, 0.9993], ["Ga", 0.3356, 0.1715, 0.0028], ["Ga", 0.5035, 0.4992, 0.001], ["Ga", 0.6675, 0.8409, 0.0001], ["Ga", 0.4987, 0.9975, 0.9999], ["Ga", 0.6683, 0.3324, 0.0034], ["Ga", 0.851, 0.6677, 0.9993], ["Ga", 0.8374, 0.1732, 0.9992], ["N", 0.1716, 0.6694, 0.0138], ["N", 0.3383, 0.0059, 0.0145], ["N", 0.1661, 0.1671, 0.0129], ["N", 0.3401, 0.5048, 0.0134], ["N", 0.5001, 0.8343, 0.0146], ["N", 0.5032, 0.3359, 0.0154], ["N", 0.677, 0.6702, 0.0107], ["N", 0.8375, 0.0049, 0.0123], ["N", 0.6655, 0.163, 0.0132], ["N", 0.8416, 0.4991, 0.0128], ["N", 0.0034, 0.8401, 0.0137], ["N", 0.0047, 0.3364, 0.0136], ["Ga", 0.1671, 0.6631, 0.0548], ["Ga", 0.3376, 0.0038, 0.0555], ["Ga", 0.1652, 0.1663, 0.0535], ["Ga", 0.3342, 0.5006, 0.0538], ["Ga", 0.4998, 0.833, 0.0541], ["Ga", 0.5006, 0.3344, 0.055], ["Ga", 0.6679, 0.6675, 0.0529], ["Ga", 0.8342, 0.0012, 0.0529], ["Ga", 0.6671, 0.1653, 0.0538], ["Ga", 0.8353, 0.5004, 0.0537], ["Ga", 0.9968, 0.8346, 0.0548], ["Ga", 0.0001, 0.3333, 0.0536], ["N", 0.0, 0.5, 0.0669], ["N", 0.1667, 0.8333, 0.0669], ["N", 0.0, 0.0, 0.0669], ["N", 0.1667, 0.3333, 0.0669], ["N", 0.3333, 0.6667, 0.0669], ["N", 0.3333, 0.1667, 0.0669], ["N", 0.5, 0.5, 0.0669], ["N", 0.6667, 0.8333, 0.0669], ["N", 0.5, 0.0, 0.0669], ["N", 0.6667, 0.3333, 0.0669], ["N", 0.8333, 0.6667, 0.0669], ["N", 0.8333, 0.1667, 0.0669], ["Ga", 0.0, 0.5, 0.1073], ["Ga", 0.1667, 0.8333, 0.1073], ["Ga", 0.0, 0.0, 0.1073], ["Ga", 0.1667, 0.3333, 0.1073], ["Ga", 0.3333, 0.6667, 0.1073], ["Ga", 0.3333, 0.1667, 0.1073], ["Ga", 0.5, 0.5, 0.1073], ["Ga", 0.6667, 0.8333, 0.1073], ["Ga", 0.5, 0.0, 0.1073], ["Ga", 0.6667, 0.3333, 0.1073], ["Ga", 0.8333, 0.6667, 0.1073], ["Ga", 0.8333, 0.1667, 0.1073], ["N", 0.1667, 0.6667, 0.1206], ["N", 0.3333, 1.0, 0.1206], ["N", 0.1667, 0.1667, 0.1206], ["N", 0.3333, 0.5, 0.1206], ["N", 0.5, 0.8333, 0.1206], ["N", 0.5, 0.3333, 0.1206], ["N", 0.6667, 0.6667, 0.1206], ["N", 0.8333, 1.0, 0.1206], ["N", 0.6667, 0.1667, 0.1206], ["N", 0.8333, 0.5, 0.1206], ["N", 0.0, 0.8333, 0.1206], ["N", 1.0, 0.3333, 0.1206], ["Ga", 0.1667, 0.6667, 0.161], ["Ga", 0.3333, 1.0, 0.161], ["Ga", 0.1667, 0.1667, 0.161], ["Ga", 0.3333, 0.5, 0.161], ["Ga", 0.5, 0.8333, 0.161], ["Ga", 0.5, 0.3333, 0.161], ["Ga", 0.6667, 0.6667, 0.161], ["Ga", 0.8333, 1.0, 0.161], ["Ga", 0.6667, 0.1667, 0.161], ["Ga", 0.8333, 0.5, 0.161], ["Ga", 0.0, 0.8333, 0.161], ["Ga", 1.0, 0.3333, 0.161], ["N", 0.0, 0.5, 0.1742], ["N", 0.1667, 0.8333, 0.1742], ["N", 0.0, 0.0, 0.1742], ["N", 0.1667, 0.3333, 0.1742], ["N", 0.3333, 0.6667, 0.1742], ["N", 0.3333, 0.1667, 0.1742], ["N", 0.5, 0.5, 0.1742], ["N", 0.6667, 0.8333, 0.1742], ["N", 0.5, 0.0, 0.1742], ["N", 0.6667, 0.3333, 0.1742], ["N", 0.8333, 0.6667, 0.1742], ["N", 0.8333, 0.1667, 0.1742], ["Ga", 0.0, 0.5, 0.2147], ["Ga", 0.1667, 0.8333, 0.2147], ["Ga", 0.0, 0.0, 0.2147], ["Ga", 0.1667, 0.3333, 0.2147], ["Ga", 0.3333, 0.6667, 0.2147], ["Ga", 0.3333, 0.1667, 0.2147], ["Ga", 0.5, 0.5, 0.2147], ["Ga", 0.6667, 0.8333, 0.2147], ["Ga", 0.5, 0.0, 0.2147], ["Ga", 0.6667, 0.3333, 0.2147], ["Ga", 0.8333, 0.6667, 0.2147], ["Ga", 0.8333, 0.1667, 0.2147], ["N", 0.1667, 0.6667, 0.2279], ["N", 0.3333, 1.0, 0.2279], ["N", 0.1667, 0.1667, 0.2279], ["N", 0.3333, 0.5, 0.2279], ["N", 0.5, 0.8333, 0.2279], ["N", 0.5, 0.3333, 0.2279], ["N", 0.6667, 0.6667, 0.2279], ["N", 0.8333, 1.0, 0.2279], ["N", 0.6667, 0.1667, 0.2279], ["N", 0.8333, 0.5, 0.2279], ["N", 0.0, 0.8333, 0.2279], ["N", 1.0, 0.3333, 0.2279], ["H", 0.3333, 1.0, 0.249], ["H", 0.1667, 0.1667, 0.249], ["H", 0.3333, 0.5, 0.249], ["H", 0.5, 0.8333, 0.249], ["H", 0.6667, 0.6667, 0.249], ["H", 0.6667, 0.1667, 0.249], ["H", 0.8333, 0.5, 0.249], ["H", 0.0, 0.8333, 0.249], ["H", 1.0, 0.3333, 0.249], ["N", 0.6823, 0.1596, 0.7815], ["N", 0.5022, 0.2958, 0.9178], ["La", 0.1418, 0.784, 0.7537], ["O", 0.5171, 0.4697, 0.9621], ["O", 0.3536, 0.8485, 0.8701], ["La", 0.6278, 0.8426, 0.8614], ["O", 0.1951, 0.3681, 0.9633], ["La", 0.4577, 0.939, 0.7057], ["O", 0.8219, 0.5312, 0.8753], ["N", 0.7109, 0.1243, 0.7253], ["O", 0.3449, 0.5443, 0.7342], ["O", 0.0787, 0.2069, 0.7177], ["O", 0.4684, 0.2597, 0.8059], ["O", 0.3978, 0.859, 0.7523], ["La", 0.8507, 0.9438, 0.6511], ["O", 0.1899, 0.4741, 0.9172], ["O", 0.5278, 0.5047, 0.6203], ["O", 0.3092, 0.1725, 0.6194], ["N", 0.7877, 0.0994, 0.6717], ["O", 0.4684, 0.8547, 0.666], ["La", 0.5048, 0.4573, 0.7271], ["O", 0.5216, 0.8786, 0.9166], ["La", 0.1993, 0.159, 0.9238], ["N", 0.7459, 0.3857, 0.7442], ["N", 0.7587, 0.4084, 0.8228], ["Si", 0.5782, 0.3032, 0.8307], ["La", 0.5017, 0.4738, 0.8884], ["N", 0.2407, 0.9473, 0.7917], ["La", 0.7078, 0.6901, 0.9448], ["La", 0.834, 0.3786, 0.9342], ["N", 0.5764, 0.4458, 0.846], ["La", 0.0223, 0.9101, 0.8106], ["O", 0.2625, 0.3076, 0.8812], ["O", 0.565, 0.5507, 0.7763], ["N", 0.0087, 0.5047, 0.6181], ["La", 0.1167, 0.4335, 0.7198], ["O", 0.5823, 0.1619, 0.6796], ["Si", 0.1601, 0.6428, 0.6287], ["O", 0.8375, 0.1468, 0.824], ["O", 0.8748, 0.9357, 0.8498], ["Si", 0.7679, 0.7255, 0.6997], ["La", 0.786, 0.5602, 0.7808], ["La", 0.4014, 0.4461, 0.8134], ["O", 0.3235, 0.5999, 0.7995], ["O", 0.8387, 0.2054, 0.9618], ["Si", 0.505, 0.3184, 0.9515], ["La", 0.8645, 0.0168, 0.7312], ["O", 0.0826, 0.6293, 0.7933], ["La", 0.1491, 0.7755, 0.9442], ["La", 0.2246, 0.1363, 0.6992], ["O", 0.166, 0.7931, 0.6212], ["N", 0.3363, 0.6724, 0.9584], ["La", 0.0496, 0.7341, 0.6818], ["Si", 0.7591, 0.5333, 0.845], ["La", 0.2327, 0.5762, 0.8768], ["Si", 0.1946, 0.5048, 0.9497], ["O", 0.9019, 0.6785, 0.9614], ["Si", 0.7211, 0.0506, 0.7995], ["Si", 0.8421, 0.4773, 0.7149], ["La", 0.0622, 0.1845, 0.8555], ["La", 0.5994, 0.3999, 0.6544], ["La", 0.817, 0.2918, 0.8583], ["O", 0.2323, 0.9115, 0.7061], ["La", 0.4729, 0.6608, 0.6477], ["N", 0.9289, 0.873, 0.6957], ["O", 0.0587, 0.4051, 0.8507], ["Si", 0.21, 0.8515, 0.8805], ["O", 0.6348, 0.2771, 0.6191], ["O", 0.831, 0.6837, 0.83], ["O", 0.1615, 0.3067, 0.6156], ["N", 0.6391, 0.846, 0.9619], ["Si", 0.1636, 0.1675, 0.6271], ["O", 0.0328, 0.0191, 0.6149], ["La", 0.2925, 0.8128, 0.8182], ["N", 0.7623, 0.5653, 0.7009], ["O", 0.4471, 0.9462, 0.9628], ["O", 0.8377, 0.1622, 0.6167], ["O", 0.6451, 0.3247, 0.9653], ["O", 0.3747, 0.2239, 0.7373], ["O", 0.6788, 0.7084, 0.671], ["O", 0.7766, 0.9701, 0.7783], ["O", 0.4201, 0.3579, 0.6835], ["O", 0.6804, 0.7497, 0.7255], ["O", 0.1681, 0.2754, 0.8138], ["O", 0.0, 0.0027, 0.9586], ["Si", 0.7399, 0.1946, 0.6922], ["O", 0.9939, 0.0579, 0.9001], ["La", 0.924, 0.8114, 0.8803], ["La", 0.5077, 0.7354, 0.7665], ["N", 0.6953, 0.7269, 0.8989], ["O", 0.1137, 0.1601, 0.6587], ["O", 0.942, 0.7859, 0.7714], ["O", 0.9452, 0.3094, 0.756], ["N", 0.7567, 0.1912, 0.9032], ["La", 0.603, 0.0444, 0.6362], ["La", 0.4975, 0.0835, 0.8996], ["La", 0.8149, 0.0414, 0.9296], ["O", 0.4476, 0.6237, 0.8581], ["O", 0.1216, 0.6977, 0.8992], ["O", 0.36, 0.1904, 0.965], ["N", 0.2334, 0.963, 0.9077], ["N", 0.0529, 0.5209, 0.9594], ["N", 0.6434, 0.8488, 0.6214], ["La", 0.0628, 0.4169, 0.7995], ["O", 0.3033, 0.6549, 0.6151], ["N", 0.0174, 0.5968, 0.7214], ["Si", 0.7703, 0.2459, 0.7524], ["O", 0.1674, 0.6139, 0.662], ["La", 0.9837, 0.3246, 0.6478], ["Si", 0.4875, 0.831, 0.9488], ["La", 0.4475, 0.1166, 0.7691], ["N", 0.1282, 0.8551, 0.8512], ["N", 0.8591, 0.369, 0.6904], ["O", 0.5804, 0.9177, 0.8149], ["O", 0.5609, 0.1838, 0.8528]]}, "structure_after_r2scan": {"lattice_angstrom": [[9.567, 5.524, 0.0], [-9.567, 5.524, 0.0], [0.0, 0.0, 48.397]], "sites_fractional": [["Ga", 0.9954, 0.4954, 0.5806], ["Ga", 0.1637, 0.8242, 0.5827], ["Ga", 0.9996, 0.0003, 0.5775], ["Ga", 0.1656, 0.3337, 0.5779], ["Ga", 0.3274, 0.6622, 0.5776], ["Ga", 0.3316, 0.1694, 0.5812], ["Ga", 0.5015, 0.4984, 0.5835], ["Ga", 0.6645, 0.8367, 0.5843], ["Ga", 0.497, 0.9959, 0.5713], ["Ga", 0.6591, 0.3248, 0.583], ["Ga", 0.8287, 0.6622, 0.5735], ["Ga", 0.8377, 0.1652, 0.5803], ["N", 0.1618, 0.6645, 0.5652], ["N", 0.3275, 0.9975, 0.5683], ["N", 0.1674, 0.166, 0.565], ["N", 0.3366, 0.499, 0.5667], ["N", 0.496, 0.8284, 0.5654], ["N", 0.4983, 0.3316, 0.5675], ["N", 0.6643, 0.6685, 0.5674], ["N", 0.8313, 0.9965, 0.5663], ["N", 0.6669, 0.1639, 0.5664], ["N", 0.825, 0.4923, 0.567], ["N", 0.0007, 0.8298, 0.5674], ["N", 0.9985, 0.3323, 0.5655], ["Ga", 0.1657, 0.6663, 0.526], ["Ga", 0.3299, 1.0, 0.5262], ["Ga", 0.1673, 0.1674, 0.5257], ["Ga", 0.3344, 0.4993, 0.5265], ["Ga", 0.5001, 0.8306, 0.5253], ["Ga", 0.5, 0.3338, 0.5274], ["Ga", 0.6639, 0.6669, 0.5266], ["Ga", 0.8321, 0.9994, 0.5266], ["Ga", 0.6694, 0.169, 0.5258], ["Ga", 0.8323, 0.4971, 0.5262], ["Ga", 0.0015, 0.8339, 0.526], ["Ga", 0.0, 0.3333, 0.526], ["N", 0.0, 0.5, 0.5129], ["N", 0.1667, 0.8333, 0.5129], ["N", 0.0, 0.0, 0.5129], ["N", 0.1667, 0.3333, 0.5129], ["N", 0.3333, 0.6667, 0.5129], ["N", 0.3333, 0.1667, 0.5129], ["N", 0.5, 0.5, 0.5129], ["N", 0.6667, 0.8333, 0.5129], ["N", 0.5, 0.0, 0.5129], ["N", 0.6667, 0.3333, 0.5129], ["N", 0.8333, 0.6667, 0.5129], ["N", 0.8333, 0.1667, 0.5129], ["Ga", 0.0, 0.5, 0.4724], ["Ga", 0.1667, 0.8333, 0.4724], ["Ga", 0.0, 0.0, 0.4724], ["Ga", 0.1667, 0.3333, 0.4724], ["Ga", 0.3333, 0.6667, 0.4724], ["Ga", 0.3333, 0.1667, 0.4724], ["Ga", 0.5, 0.5, 0.4724], ["Ga", 0.6667, 0.8333, 0.4724], ["Ga", 0.5, 0.0, 0.4724], ["Ga", 0.6667, 0.3333, 0.4724], ["Ga", 0.8333, 0.6667, 0.4724], ["Ga", 0.8333, 0.1667, 0.4724], ["N", 0.1667, 0.6667, 0.4592], ["N", 0.3333, 1.0, 0.4592], ["N", 0.1667, 0.1667, 0.4592], ["N", 0.3333, 0.5, 0.4592], ["N", 0.5, 0.8333, 0.4592], ["N", 0.5, 0.3333, 0.4592], ["N", 0.6667, 0.6667, 0.4592], ["N", 0.8333, 1.0, 0.4592], ["N", 0.6667, 0.1667, 0.4592], ["N", 0.8333, 0.5, 0.4592], ["N", 0.0, 0.8333, 0.4592], ["N", 1.0, 0.3333, 0.4592], ["Ga", 0.1667, 0.6667, 0.4187], ["Ga", 0.3333, 1.0, 0.4187], ["Ga", 0.1667, 0.1667, 0.4187], ["Ga", 0.3333, 0.5, 0.4187], ["Ga", 0.5, 0.8333, 0.4187], ["Ga", 0.5, 0.3333, 0.4187], ["Ga", 0.6667, 0.6667, 0.4187], ["Ga", 0.8333, 1.0, 0.4187], ["Ga", 0.6667, 0.1667, 0.4187], ["Ga", 0.8333, 0.5, 0.4187], ["Ga", 0.0, 0.8333, 0.4187], ["Ga", 1.0, 0.3333, 0.4187], ["N", 0.0, 0.5, 0.4055], ["N", 0.1667, 0.8333, 0.4055], ["N", 0.0, 0.0, 0.4055], ["N", 0.1667, 0.3333, 0.4055], ["N", 0.3333, 0.6667, 0.4055], ["N", 0.3333, 0.1667, 0.4055], ["N", 0.5, 0.5, 0.4055], ["N", 0.6667, 0.8333, 0.4055], ["N", 0.5, 0.0, 0.4055], ["N", 0.6667, 0.3333, 0.4055], ["N", 0.8333, 0.6667, 0.4055], ["N", 0.8333, 0.1667, 0.4055], ["Ga", 0.0, 0.5, 0.3651], ["Ga", 0.1667, 0.8333, 0.3651], ["Ga", 0.0, 0.0, 0.3651], ["Ga", 0.1667, 0.3333, 0.3651], ["Ga", 0.3333, 0.6667, 0.3651], ["Ga", 0.3333, 0.1667, 0.3651], ["Ga", 0.5, 0.5, 0.3651], ["Ga", 0.6667, 0.8333, 0.3651], ["Ga", 0.5, 0.0, 0.3651], ["Ga", 0.6667, 0.3333, 0.3651], ["Ga", 0.8333, 0.6667, 0.3651], ["Ga", 0.8333, 0.1667, 0.3651], ["N", 0.1667, 0.6667, 0.3519], ["N", 0.3333, 1.0, 0.3519], ["N", 0.1667, 0.1667, 0.3519], ["N", 0.3333, 0.5, 0.3519], ["N", 0.5, 0.8333, 0.3519], ["N", 0.5, 0.3333, 0.3519], ["N", 0.6667, 0.6667, 0.3519], ["N", 0.8333, 1.0, 0.3519], ["N", 0.6667, 0.1667, 0.3519], ["N", 0.8333, 0.5, 0.3519], ["N", 0.0, 0.8333, 0.3519], ["N", 1.0, 0.3333, 0.3519], ["H", 0.3333, 1.0, 0.3308], ["H", 0.1667, 0.1667, 0.3308], ["H", 0.3333, 0.5, 0.3308], ["H", 0.5, 0.8333, 0.3308], ["H", 0.6667, 0.6667, 0.3308], ["H", 0.6667, 0.1667, 0.3308], ["H", 0.8333, 0.5, 0.3308], ["H", 0.0, 0.8333, 0.3308], ["H", 1.0, 0.3333, 0.3308], ["Ga", 0.006, 0.4979, 0.9956], ["Ga", 0.17, 0.8364, 0.0105], ["Ga", 0.0004, 0.0023, 0.9968], ["Ga", 0.1701, 0.3369, 0.9994], ["Ga", 0.3384, 0.6712, 1.0], ["Ga", 0.3343, 0.171, 0.0028], ["Ga", 0.5024, 0.4993, 0.0004], ["Ga", 0.6652, 0.8384, 0.9989], ["Ga", 0.4986, 0.9982, 0.0012], ["Ga", 0.6669, 0.3318, 0.0021], ["Ga", 0.8466, 0.6663, 0.9983], ["Ga", 0.8342, 0.1698, 0.9967], ["N", 0.1674, 0.6663, 0.0136], ["N", 0.336, 0.0054, 0.0151], ["N", 0.1653, 0.1684, 0.0129], ["N", 0.3384, 0.5037, 0.0134], ["N", 0.5, 0.8338, 0.0151], ["N", 0.5028, 0.336, 0.0152], ["N", 0.6752, 0.6692, 0.011], ["N", 0.8353, 0.0034, 0.0118], ["N", 0.6664, 0.1645, 0.0131], ["N", 0.8401, 0.498, 0.0122], ["N", 0.0019, 0.8371, 0.0137], ["N", 0.0018, 0.334, 0.0123], ["Ga", 0.1663, 0.6627, 0.0542], ["Ga", 0.3366, 0.0033, 0.0554], ["Ga", 0.165, 0.167, 0.0532], ["Ga", 0.334, 0.5, 0.0534], ["Ga", 0.5002, 0.833, 0.0542], ["Ga", 0.5009, 0.3347, 0.0546], ["Ga", 0.6679, 0.6675, 0.0524], ["Ga", 0.8335, 0.0014, 0.0522], ["Ga", 0.6677, 0.1662, 0.0533], ["Ga", 0.8354, 0.5002, 0.0528], ["Ga", 0.9966, 0.8342, 0.0543], ["Ga", 0.9997, 0.333, 0.0525], ["N", 0.0, 0.5, 0.0669], ["N", 0.1667, 0.8333, 0.0669], ["N", 0.0, 0.0, 0.0669], ["N", 0.1667, 0.3333, 0.0669], ["N", 0.3333, 0.6667, 0.0669], ["N", 0.3333, 0.1667, 0.0669], ["N", 0.5, 0.5, 0.0669], ["N", 0.6667, 0.8333, 0.0669], ["N", 0.5, 0.0, 0.0669], ["N", 0.6667, 0.3333, 0.0669], ["N", 0.8333, 0.6667, 0.0669], ["N", 0.8333, 0.1667, 0.0669], ["Ga", 0.0, 0.5, 0.1073], ["Ga", 0.1667, 0.8333, 0.1073], ["Ga", 0.0, 0.0, 0.1073], ["Ga", 0.1667, 0.3333, 0.1073], ["Ga", 0.3333, 0.6667, 0.1073], ["Ga", 0.3333, 0.1667, 0.1073], ["Ga", 0.5, 0.5, 0.1073], ["Ga", 0.6667, 0.8333, 0.1073], ["Ga", 0.5, 0.0, 0.1073], ["Ga", 0.6667, 0.3333, 0.1073], ["Ga", 0.8333, 0.6667, 0.1073], ["Ga", 0.8333, 0.1667, 0.1073], ["N", 0.1667, 0.6667, 0.1206], ["N", 0.3333, 1.0, 0.1206], ["N", 0.1667, 0.1667, 0.1206], ["N", 0.3333, 0.5, 0.1206], ["N", 0.5, 0.8333, 0.1206], ["N", 0.5, 0.3333, 0.1206], ["N", 0.6667, 0.6667, 0.1206], ["N", 0.8333, 1.0, 0.1206], ["N", 0.6667, 0.1667, 0.1206], ["N", 0.8333, 0.5, 0.1206], ["N", 0.0, 0.8333, 0.1206], ["N", 1.0, 0.3333, 0.1206], ["Ga", 0.1667, 0.6667, 0.161], ["Ga", 0.3333, 1.0, 0.161], ["Ga", 0.1667, 0.1667, 0.161], ["Ga", 0.3333, 0.5, 0.161], ["Ga", 0.5, 0.8333, 0.161], ["Ga", 0.5, 0.3333, 0.161], ["Ga", 0.6667, 0.6667, 0.161], ["Ga", 0.8333, 1.0, 0.161], ["Ga", 0.6667, 0.1667, 0.161], ["Ga", 0.8333, 0.5, 0.161], ["Ga", 0.0, 0.8333, 0.161], ["Ga", 1.0, 0.3333, 0.161], ["N", 0.0, 0.5, 0.1742], ["N", 0.1667, 0.8333, 0.1742], ["N", 0.0, 0.0, 0.1742], ["N", 0.1667, 0.3333, 0.1742], ["N", 0.3333, 0.6667, 0.1742], ["N", 0.3333, 0.1667, 0.1742], ["N", 0.5, 0.5, 0.1742], ["N", 0.6667, 0.8333, 0.1742], ["N", 0.5, 0.0, 0.1742], ["N", 0.6667, 0.3333, 0.1742], ["N", 0.8333, 0.6667, 0.1742], ["N", 0.8333, 0.1667, 0.1742], ["Ga", 0.0, 0.5, 0.2147], ["Ga", 0.1667, 0.8333, 0.2147], ["Ga", 0.0, 0.0, 0.2147], ["Ga", 0.1667, 0.3333, 0.2147], ["Ga", 0.3333, 0.6667, 0.2147], ["Ga", 0.3333, 0.1667, 0.2147], ["Ga", 0.5, 0.5, 0.2147], ["Ga", 0.6667, 0.8333, 0.2147], ["Ga", 0.5, 0.0, 0.2147], ["Ga", 0.6667, 0.3333, 0.2147], ["Ga", 0.8333, 0.6667, 0.2147], ["Ga", 0.8333, 0.1667, 0.2147], ["N", 0.1667, 0.6667, 0.2279], ["N", 0.3333, 1.0, 0.2279], ["N", 0.1667, 0.1667, 0.2279], ["N", 0.3333, 0.5, 0.2279], ["N", 0.5, 0.8333, 0.2279], ["N", 0.5, 0.3333, 0.2279], ["N", 0.6667, 0.6667, 0.2279], ["N", 0.8333, 1.0, 0.2279], ["N", 0.6667, 0.1667, 0.2279], ["N", 0.8333, 0.5, 0.2279], ["N", 0.0, 0.8333, 0.2279], ["N", 1.0, 0.3333, 0.2279], ["H", 0.3333, 1.0, 0.249], ["H", 0.1667, 0.1667, 0.249], ["H", 0.3333, 0.5, 0.249], ["H", 0.5, 0.8333, 0.249], ["H", 0.6667, 0.6667, 0.249], ["H", 0.6667, 0.1667, 0.249], ["H", 0.8333, 0.5, 0.249], ["H", 0.0, 0.8333, 0.249], ["H", 1.0, 0.3333, 0.249], ["N", 0.6957, 0.1818, 0.7849], ["N", 0.4889, 0.2968, 0.9173], ["La", 0.1242, 0.7978, 0.7532], ["O", 0.5111, 0.469, 0.9619], ["O", 0.3358, 0.8407, 0.8702], ["La", 0.6444, 0.8227, 0.8507], ["O", 0.1954, 0.3718, 0.9619], ["La", 0.4433, 0.9496, 0.7054], ["O", 0.7772, 0.5309, 0.8811], ["N", 0.6953, 0.1365, 0.7272], ["O", 0.3452, 0.5391, 0.7328], ["O", 0.0692, 0.2104, 0.7181], ["O", 0.4355, 0.2523, 0.8073], ["O", 0.3772, 0.854, 0.7489], ["La", 0.8485, 0.9506, 0.6527], ["O", 0.2314, 0.5103, 0.9162], ["O", 0.5255, 0.5097, 0.6205], ["O", 0.3016, 0.1716, 0.6191], ["N", 0.7843, 0.1064, 0.6741], ["O", 0.4657, 0.8609, 0.666], ["La", 0.5122, 0.4541, 0.7301], ["O", 0.502, 0.8871, 0.9189], ["La", 0.1799, 0.1414, 0.9256], ["N", 0.7492, 0.4051, 0.747], ["N", 0.7138, 0.4121, 0.8274], ["Si", 0.5354, 0.291, 0.8339], ["La", 0.4458, 0.4676, 0.8938], ["N", 0.2451, 0.9507, 0.7914], ["La", 0.7018, 0.6856, 0.9408], ["La", 0.8214, 0.3701, 0.9306], ["N", 0.5158, 0.4114, 0.8533], ["La", 0.0655, 0.9771, 0.8103], ["O", 0.229, 0.2926, 0.8857], ["O", 0.5527, 0.5537, 0.7788], ["N", 0.0047, 0.506, 0.6184], ["La", 0.1176, 0.4446, 0.7205], ["O", 0.5801, 0.173, 0.6791], ["Si", 0.1575, 0.6426, 0.6291], ["O", 0.7678, 0.0757, 0.8288], ["O", 0.8982, 0.9431, 0.8473], ["Si", 0.7604, 0.7281, 0.6999], ["La", 0.7902, 0.5843, 0.7873], ["La", 0.3779, 0.4389, 0.8148], ["O", 0.2885, 0.5815, 0.7966], ["O", 0.8243, 0.1914, 0.9594], ["Si", 0.4979, 0.3172, 0.951], ["La", 0.8511, 0.0232, 0.7306], ["O", 0.0455, 0.6239, 0.7919], ["La", 0.137, 0.7712, 0.9427], ["La", 0.2193, 0.1436, 0.7007], ["O", 0.1659, 0.7937, 0.6208], ["N", 0.329, 0.6758, 0.9604], ["La", 0.0393, 0.7369, 0.6814], ["Si", 0.6968, 0.5178, 0.8519], ["La", 0.2131, 0.5806, 0.8739], ["Si", 0.1982, 0.5116, 0.9487], ["O", 0.8927, 0.6736, 0.9608], ["Si", 0.6891, 0.0353, 0.798], ["Si", 0.8408, 0.4876, 0.7167], ["La", 0.0304, 0.1835, 0.8597], ["La", 0.6003, 0.4064, 0.6569], ["La", 0.7822, 0.2718, 0.8515], ["O", 0.2191, 0.9206, 0.7038], ["La", 0.4712, 0.6674, 0.6488], ["N", 0.9204, 0.8775, 0.6961], ["O", 0.031, 0.4045, 0.8481], ["Si", 0.1966, 0.8502, 0.8796], ["O", 0.6315, 0.2818, 0.6193], ["O", 0.7453, 0.6703, 0.8382], ["O", 0.1569, 0.308, 0.6155], ["N", 0.6279, 0.835, 0.9612], ["Si", 0.1577, 0.1691, 0.6273], ["O", 0.0263, 0.0201, 0.615], ["La", 0.2733, 0.8045, 0.8176], ["N", 0.7576, 0.5698, 0.7013], ["O", 0.4446, 0.949, 0.9653], ["O", 0.8395, 0.1682, 0.6176], ["O", 0.6406, 0.3252, 0.9642], ["O", 0.3769, 0.215, 0.7379], ["O", 0.6785, 0.7092, 0.6698], ["O", 0.7465, 0.9625, 0.7759], ["O", 0.4226, 0.3631, 0.6849], ["O", 0.6676, 0.7486, 0.7246], ["O", 0.1413, 0.247, 0.816], ["O", 0.0051, 0.9925, 0.9597], ["Si", 0.7329, 0.2029, 0.6939], ["O", 0.9768, 0.0446, 0.9012], ["La", 0.9153, 0.8028, 0.8794], ["La", 0.4895, 0.7287, 0.7639], ["N", 0.6923, 0.7654, 0.8985], ["O", 0.1089, 0.1634, 0.6588], ["O", 0.9424, 0.8164, 0.776], ["O", 0.941, 0.3142, 0.7551], ["N", 0.7536, 0.1919, 0.8984], ["La", 0.6043, 0.0541, 0.6375], ["La", 0.4833, 0.079, 0.8985], ["La", 0.779, 0.0179, 0.9242], ["O", 0.4188, 0.6114, 0.8551], ["O", 0.0959, 0.6933, 0.8974], ["O", 0.3565, 0.1886, 0.9654], ["N", 0.2232, 0.9565, 0.9078], ["N", 0.0458, 0.5129, 0.9567], ["N", 0.6401, 0.8555, 0.6212], ["La", 0.0524, 0.4232, 0.7979], ["O", 0.2996, 0.6521, 0.6151], ["N", 0.0176, 0.6074, 0.721], ["Si", 0.7688, 0.2609, 0.754], ["O", 0.1653, 0.6131, 0.662], ["La", 0.9807, 0.3303, 0.6501], ["Si", 0.4774, 0.8314, 0.9503], ["La", 0.4517, 0.1173, 0.7711], ["N", 0.119, 0.8581, 0.8502], ["N", 0.852, 0.3768, 0.6916], ["O", 0.5307, 0.9018, 0.8064], ["O", 0.525, 0.1594, 0.8511]]}, "definitions": "The barrier for holes is the channel's valence edge less the insulator's, and that for electrons is the insulator's conduction edge less the channel's. By our own rule, the glass's valence edge passes over one filled level for every 20 anions, which in oxides usually puts it 0.2 to 0.7 eV under the highest, and with nitrogen can put it further. Its conduction edge passes over up to as many empty levels that are spread over fewer than ten atoms.", "run_times": ["r²SCAN and HSE06 on the channel's crystal (4 atoms): 11 s on 16 vCPUs (Intel Xeon).", "melt, quench and vibrations of the glass with PET-MAD, 6 runs (97 atoms): 1,858 to 2,041 s each on 4 vCPUs (AMD EPYC).", "r²SCAN relaxation of the glass in the DFT code, 6 runs (97 atoms): 302 to 927 s each on 16 vCPUs (Intel Xeon).", "levels of the glass in the DFT code, once with HSE06 and twice with dielectric-dependent PBE0, 6 runs (97 atoms): 361 to 512 s each on 16 vCPUs (Intel Xeon).", "melt and quench of the insulator on the channel with PET-MAD, 10 runs (283 atoms): 1,113 to 5,206 s each on 16 vCPUs (AMD EPYC).", "r²SCAN relaxation of the stack in the DFT code, 10 runs (373 atoms): 660 to 1,631 s each on 16 vCPUs (Intel Xeon)."]}